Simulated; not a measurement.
{"formula": "Hf2RhIr", "space_group": "Cmcm", "property": "Mössbauer parameters", "of": {"nucleus": "193Ir"}, "method": {"name": "r²SCAN", "program": "dft", "known_error": "These runs use's own PAW data, which differ from the ground state's."}, "notes": ["Spin–orbit coupling is left out, which can move the gradients at and beside Hf and Ir. In our tests it moved some heavy elements' by next to nothing, and Bi's in Bi₂Se₃ by over half."], "values": {"sites": {"Ir": {"isomer_shift_mm_per_s": 2.32, "quadrupole_splitting_mm_per_s": 3.5, "Vzz_1e21_V_per_m2": 22.1, "asymmetry": 0.39, "Vzz_axis": "along a"}}}, "structure": {"cell": {"a": 3.345, "b": 19.7, "c": 4.317}, "sites": [["Hf", "4c", 0, 0.0611, 0.25], ["Hf", "4c", 0, 0.8044, 0.25], ["Rh", "4c", 0, 0.4443, 0.25], ["Ir", "4c", 0, 0.6676, 0.25]], "relaxed_in": "r²SCAN", "starting_structure": "a calculated one from the Open Quantum Materials Database"}, "ground_state": {"method": "r²SCAN", "program": "dft", "energy_above_hull_meV_per_atom": 0, "magnetic_order": "none"}, "notes_on_the_results": {"notes": ["The parameters are for atoms at rest. Velocities are for the γ ray of 73 keV. The splitting has the sign of eQVzz, for the ground level's tabulated quadrupole moment Q of +751 mb (Stone, IAEA, INDC(NDS)-0833, 2021).", "By Löwdin's projections in the DFT code, Ir's d orbitals hold 8.01 electrons, and dxy + dx²−y² − (dxz + dyz)/2 − dz² is −0.03, with z along the axis of Vzz. These counts move charge from anions to cations, so they compare only between sites with like neighbours, and to about 0.03 electron. A positive imbalance makes Vzz more positive, but uneven p orbitals, which aren't counted, often outweigh it.", "The isomer shift is against Ir metal, from the density at the nucleus by a straight line that is fitted to the measured shifts of 7 sites. So few sites make the known error itself unsure, and five of them are complex ions, which we calculated in salts of our own choice."]}, "run_times": {"this_property": ["r²SCAN single point with electric field gradients (8 atoms, 2,750 k-points): 35 s on 16 vCPUs (Intel Xeon).", "r²SCAN single point with electric field gradients on a coarser k-mesh as a check (8 atoms, 1,280 k-points): 67 s on 4 vCPUs (Intel Xeon).", "r²SCAN single point (8 atoms, 640 k-points): 45 s on 4 vCPUs (AMD EPYC).", "Together these used 17 vCPU-minutes."]}}